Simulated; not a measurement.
{"formula": "Sr2O(CN2)", "space_group": "R-3m", "property": "point defect", "of": {"defect": "interstitial N"}, "method": {"name": "r²SCAN supercell at one k-point, searched from several starting structures in PBEsol, corrected for its size, and set against HSE06's band edges", "program": "VASP 6.6.1, with our DFT code for the band edges and the permittivity, and pydefect 0.10.1 for the correction"}, "notes": ["Charges from +1 to −3 were calculated, in a supercell of 48 atoms whose images lie 9.9 Å apart. There, at one mean-value k-point, away from Γ, VASP relaxed 24 defect structures with PBEsol, and then, with r²SCAN, the best at each charge that the defect held. A relaxation stops, often at its first step in the second functional, once it is predicted to gain under 4 meV more in the first or 8 meV in the second, and that gain is counted. One that runs out of steps may have up to 50 meV left. The size correction (after Kumagai and Oba) uses a static permittivity of 10.6 to 11.8 by axis.", "N₂ and O₂ are taken as no richer than at 1000 K and 1 bar, and all else is at 0 K.", "The remaining notes are on the crystal's structure and ground state.", "The gap in r²SCAN is typically 20 to 30% too narrow, by our tests."], "caution": "Some of these results are doubtful; see the notes after them.", "structure": {"cell": {"a": 3.806, "c": 24.217}, "sites": [["Sr", "6c", 0, 0, 0.2268], ["C", "3a", 0, 0, 0], ["O", "3b", 0, 0, 0.5], ["N", "6c", 0, 0, 0.0507]], "relaxed_in": "r²SCAN", "starting_structure": "a calculated one, made by putting other elements into a structure from the Materials Project or the Crystallography Open Database and relaxing it with the learned potential PET-OMat"}, "values": {"host_band_gap_eV": 4.91, "stable_charges": [1, 0, -1, -3], "transition_levels": [{"charges": "+1/0", "above_valence_band_eV": 1.51, "below_conduction_band_eV": 3.4}, {"charges": "0/-1", "above_valence_band_eV": 2.17, "below_conduction_band_eV": 2.74}, {"charges": "-1/-3", "above_valence_band_eV": 4.54, "below_conduction_band_eV": 0.38}], "formation_energy_with_fermi_level_at_valence_band_top_eV": {"+1": 2.64, "0": 4.16, "-1": 6.33, "-2": 11.29, "-3": 15.4}, "formation_energy_with_fermi_level_in_mid_gap_eV": 3.88, "growth_for_these_energies": {"favours_the_defect": "most", "chemical_potentials_from_elements_at_0_K_eV": {"N": -1.03}, "in_equilibrium_with": ["the phases into which the crystal would decompose, in its place", "N₂ gas at 1000 K and 1 bar"]}, "opposite_growth": {"chemical_potentials_from_elements_at_0_K_eV": {"N": -1.8}, "in_equilibrium_with": ["the phases into which the crystal would decompose, in its place", "solid SrCN₂ from the Materials Project", "solid Sr₂N from the Materials Project", "solid Sr₂C₃ from our own calculations"], "adds_to_formation_energy_eV": 0.77}, "unpaired_electrons": {"+1": null, "0": 1, "-1": 0, "-3": 0}, "capture_of_a_carrier": {"charge_before": 0, "captures": "electron", "zero_phonon_line_eV": 2.74, "relaxation_energy_eV": 1.56, "mean_phonon_energy_meV": 69, "huang_rhys_factor": null, "classical_barrier_to_nonradiative_capture_eV": 0.22, "emission_peak_if_radiative_eV": 1.18, "emission_width_at_300_K_eV": 0.83}}, "ground_state": {"method": "r²SCAN", "program": "our DFT code", "energy_above_hull_meV_per_atom": 27, "magnetic_order": "none"}, "notes_on_the_results": {"notes": ["Aligned by the mean electrostatic potential, HSE06's valence-band top lies 0.56 eV below r²SCAN's, and its conduction-band bottom 0.32 eV above r²SCAN's, whose gap is 4.03 eV with the supercell's settings. Unless it is said below, a deep level stays put while those edges move, so its depth changes by that edge's shift.", "The level (−1/−3) takes more than one electron at once (negative U), and there the charge −2 lies 0.42 eV higher.", "At a charge of −3, it has 4 Sr at 2.28 to 2.41 Å and 3 C at 2.74 to 2.78 Å, and one Sr atom has moved 1.0 Å towards it. At a charge of −1, it has 1 O at 1.45 Å, and one O atom has moved 0.7 Å away from it. At a charge of 0, with one unpaired electron and 90% of the atoms' spin on one N and one O, it has 1 O at 1.36 Å, and one O atom has moved 0.7 Å away from it. At a charge of +1, it has 1 N at 1.12 Å, and one C atom has moved 1.1 Å away from it.", "These energies put the crystal 27 meV per atom above its competing phases of other formulas, which is within the functional's error, so it is taken as level with them, which narrows the chemical potentials' range or fixes them. From its element at 0 K, whatever else that would form, it costs 1.03 eV less.", "At a charge of 0 the defect can capture an electron from the conduction-band bottom, which frees 2.74 eV. The atoms then move, by 5.4 amu^½ Å in mass-weighted distance, and give 1.56 eV to phonons, so the emission peaks at 1.18 eV. Of that relaxation, 0.40 eV is the correction for the cell's size, mostly for the ions' polarisation beyond it. The motion and its forces are only those within the cell. By the forces that set off that motion, the phonons' mean energy is 69 meV, and so the Huang–Rhys factor is 23. That makes the band 0.77 eV wide at half its height in the cold, and 0.83 eV at 300 K. The two states' parabolas cross 0.22 eV up, which is the classical barrier to capture without light. Any error in HSE06's gap passes into these energies. Stiff modes rule the phonons' mean energy, and far softer ones the atoms' motion, so that Huang–Rhys factor can't be trusted. In our tests in GaN, this method's emission peaks were 0.15 to 0.9 eV too low.", "The spin isn't settled, since with two unpaired electrons the charge of +1 lies only about 0.06 eV higher than with none.", "Each charge's spin was chosen at a k-point that splits degenerate levels, and in PBEsol unless another came close there, so a higher one may be the true one. Only its likeliest places were calculated, so a lower one may have been missed. Only the nearest neighbours are listed, so longer bonds may be left out. HSE06 often makes so wide a gap too narrow, by a few tenths of an eV or, in the widest, by over 2 eV, so levels may lie further from one edge or both than is given, and one just inside the true gap may be missed. The edges' error also passes into the formation energies of charged states, and of those with a shallow or localised carrier."], "on_the_method": {"known_error": "This sort of defect wasn't checked systematically, but donors' levels deeper than 0.1 eV were 0.4 eV from measured ones on average, and anion vacancies' 0.6 eV; formation energies were 0.5 eV off for Schottky and Frenkel pairs, nearly all in halides, and a like calculation of neutral oxygen vacancies was 0.8 eV off."}}, "run_times": {"this_property": ["Our DFT code, r²SCAN single point (6 atoms, 100 k-points): 4 s on 4 vCPUs (AMD EPYC).", "Our DFT code, HSE06 single point with band energies (6 atoms, 50 k-points, bands at 2 k-points): 16 s on 16 vCPUs (AMD EPYC).", "Our DFT code, r²SCAN single point with band energies (6 atoms, 256 k-points, bands at 4 k-points): 6 s on 4 vCPUs (AMD EPYC).", "Our DFT code, r²SCAN DFPT Γ-point phonons, permittivity and Born charges with their ground state (6 atoms, 100 k-points, further k-points of its own for the field's response): 22 s on 4 vCPUs (AMD EPYC).", "pydefect, finite-size charge corrections, 32 runs: 2 to 3 s each on 4 vCPUs, summing to 67 s.", "Its runs, timed or not, include those on the perfect crystal, and any on an element, but not those behind its hull of competing phases."]}}